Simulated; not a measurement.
{"subject": "a clean grain boundary", "material": "Au (fcc)", "boundary": "Σ17 (334)[1-10] symmetric tilt boundary", "method": "Plane-wave PAW DFT in our DFT code, at 0 K, without vibrations or spin–orbit coupling. The cell is a periodic bicrystal of 80 atoms, with two equivalent boundaries about 14 Å apart. r²SCAN relaxed its atoms (to 0.01 eV/Å, from a shaken start in place of the program's test for saddles) and its third vector, with the other two held at r²SCAN's bulk lattice. The boundary's energy is the bicrystal's excess over the perfect crystal, on the same k-points in the plane. The work of separation is the energy to part one boundary into two faces in the same repeat, so it has no plastic work and no larger reconstruction. The faces are as the cut leaves them, and may keep part of the boundary. r²SCAN relaxed the faces on a coarser mesh, and their energy is on the bicrystal's. The values in PBEsol and RPBE are single points on r²SCAN's structures, scaled evenly to each method's own bulk volume. The bicrystal's mesh has 96 k-points, a Gaussian smearing of 0.15 eV is extrapolated to none, and the smooth cutoff's middle is 450 eV in r²SCAN, 450 eV in PBEsol and 450 eV in RPBE. The search for lower electronic states was on for these energies.", "search": "Potentials only proposed the structures. 8,221 trials, many with annealing, varied the grains' slide and the boundary's number of atoms, in repeats of up to 2 coincidence cells. Most ran on the learned potential NEP89, and the learned potential PET-MAD ranked the best. The first two searches, which were independent, ended on the same energy. r²SCAN relaxed 6 candidates, and this is the lowest that ended soundly, or the simplest within 0.003 J/m² plus 0.7% of it. The cut is the weakest that the potential found among 70 flat and wavy ones, with the two weakest compared in r²SCAN.", "lab_check": "This sort missed its lab check, of clean boundaries in metals. The median of three of our higher-energy boundaries stood for a polycrystal. The energies were measured hot, and ours are at 0 K. Works of separation are unchecked.", "our_tests": "These are of samples from all our crystals. Of 62 boundaries searched again, about three times as long and from other seeds, 4 fell by 3 to 5% in energy and no other by over 1%. In 30, grains 1.7 times as thick changed the energy by 1.3% on average (at most 6.5%), and the excess volume by 0.03 Å (10% of its mean). Relaxing 13 again, with no symmetry and the program's own tolerances and test for saddles, left 12 within 0.5%, while one grain of the other transformed. On six, VASP's r²SCAN was within 3% of our DFT code's in the work of separation, and in the energy within 4%, or 0.003 J/m² for a twin of 0.02.", "doubts": ["Some of these results are doubtful; see the notes after them."], "geometry": {"relation": "The upper grain is the lower one turned by 180° about the boundary's normal.", "disorientation_deg": 61.9, "lower_grain's_directions": {"x": "[1-10]", "y": "[22-3]"}, "r²SCAN_lattice_constants_A": [4.124, 4.124, 4.124], "in_series": ["symmetric tilt about [1-10], at 93.4° (the tilt angle, which is 0° on (001))"]}, "boundary_energy_J_m2": {"r²SCAN": 0.255, "PBEsol": 0.35, "RPBE": 0.212}, "work_of_separation_J_m2": {"r²SCAN": 1.59, "PBEsol": 1.81, "RPBE": 0.9}, "agreement": "The methods agree on the sign of the boundary's energy, and span 54% of r²SCAN's value. The methods agree on the sign of the work of separation, and span 57% of r²SCAN's value.", "r²SCAN_plain_faces": {"about": "r²SCAN relaxed the perfect crystal's slab, 14 Å thick or more and in its smallest repeat, at the flat cut on this plane that the potential found weakest. Where the grains' planes differ, it's the mean of their two slabs. The work to those faces is the work of that cleaving less the boundary's energy.", "work_of_cleaving_the_perfect_crystal_J_m2": 1.83, "work_of_separation_to_those_faces_J_m2": 1.57}, "r²SCAN_form": {"about": "A bond joins atoms within 3.52 Å. An atom is disturbed if its nearest shells, of twelve or more atoms, lie, as a root mean square, over a tenth of the shortest bond from their places in either grain. A hole's radius is the distance from its middle to the nearest nucleus. Counts are for one boundary.", "excess_volume_A3_per_A2": 0.27, "repeat_in_coincidence_cells": 1, "repeat's_area_A2": 49.6, "the_boundary's_plane_is": "no mirror or glide plane", "disturbed_atoms_per_nm2": 30.2, "net_bonds_missing_per_nm2": 12.1, "bonds_cut_in_separation_per_nm2": 42.3, "shortest_distances_A": {"bicrystal": {"Au–Au": 2.79}, "bulk": {"Au–Au": 2.92}}, "roomiest_hole's_radius_A": {"bicrystal": 2.23, "bulk": 2.06}}, "r²SCAN_sites": {"about": "The 12 most disturbed of the boundary's unlike sites, and then the bulk's.", "columns": ["element", "height_over_the_boundary_A", "in_each_repeat", "bonds", "shortest_bond_A", "mean_bond_A", "voronoi_volume_A3", "bader_charge_e"], "rows": [["Au", -0.34, 1, 10, 2.85, 2.93, 19.7, 0.01], ["Au", 0.14, 1, 10, 2.8, 2.86, 18.2, -0.02], ["Au", 1.1, 1, 11, 2.79, 2.88, 17.6, -0.02], ["Au", -2.47, 1, 12, 2.8, 2.92, 17.6, 0.0], ["Au", 1.71, 1, 11, 2.83, 2.96, 19.4, 0.01], ["Au", -1.13, 1, 11, 2.79, 2.89, 17.9, 0.0], ["Au", -1.82, 1, 11, 2.86, 2.91, 18.5, 0.0], ["Au", -3.11, 1, 11, 2.79, 2.9, 18.0, 0.0], ["Au", 1.23, 1, 12, 2.86, 2.94, 17.9, 0.0], ["Au", 1.22, 1, 12, 2.84, 2.94, 17.9, -0.01], ["Au", 1.2, 1, 12, 2.83, 2.94, 17.8, 0.0], ["Au", 3.03, 1, 10, 2.79, 2.9, 19.0, 0.0], ["Au", "bulk", null, 12, 2.92, 2.92, 17.5, 0.0]]}, "r²SCAN_other_forms": [{"repeat_in_coincidence_cells": 1, "boundary_energy_J_m2": 0.282, "excess_volume_A3_per_A2": 0.25}, {"repeat_in_coincidence_cells": 1, "boundary_energy_J_m2": 0.29, "excess_volume_A3_per_A2": 0.31}], "r²SCAN_structure": {"about": "The relaxed bicrystal, in Cartesian Å. One boundary lies at z = 14.42, and the other at about 0.", "cell": [[2.916, 0.0, 0.0], [0.0, 17.006, 0.0], [0.0, 0.0, 28.837]], "atoms": ["Au 0.00 8.44 0.14", "Au 0.00 3.97 1.10", "Au 0.00 15.76 1.20", "Au 1.46 1.34 1.22", "Au 1.46 13.21 1.23", "Au 0.00 10.80 1.71", "Au 1.46 8.39 2.53", "Au 0.00 5.99 3.03", "Au 1.46 3.50 3.51", "Au 1.46 15.49 3.62", "Au 0.00 0.99 3.63", "Au 0.00 13.00 3.75", "Au 1.46 10.59 4.36", "Au 0.00 8.10 5.01", "Au 1.46 5.62 5.58", "Au 0.00 3.15 5.97", "Au 0.00 15.19 6.04", "Au 1.46 0.67 6.06", "Au 1.46 12.72 6.30", "Au 0.00 10.24 6.89", "Au 1.46 7.76 7.51", "Au 0.00 5.30 8.11", "Au 1.46 2.84 8.43", "Au 1.46 14.87 8.47", "Au 0.00 0.35 8.48", "Au 0.00 12.38 8.80", "Au 1.46 9.89 9.41", "Au 0.00 7.42 10.04", "Au 1.46 4.97 10.67", "Au 0.00 2.51 10.88", "Au 1.46 0.02 10.90", "Au 0.00 14.51 10.90", "Au 1.46 12.00 11.31", "Au 0.00 9.59 11.95", "Au 1.46 7.08 12.59", "Au 0.00 4.69 13.28", "Au 1.46 2.10 13.28", "Au 1.46 13.97 13.29", "Au 0.00 16.53 13.29", "Au 1.46 11.06 14.08", "Au 0.00 8.56 14.56", "Au 0.00 13.03 15.52", "Au 0.00 1.24 15.62", "Au 1.46 15.66 15.64", "Au 1.46 3.80 15.65", "Au 0.00 6.21 16.13", "Au 1.46 8.62 16.95", "Au 0.00 11.01 17.45", "Au 1.46 13.50 17.93", "Au 1.46 1.51 18.03", "Au 0.00 16.02 18.05", "Au 0.00 4.00 18.17", "Au 1.46 6.42 18.78", "Au 0.00 8.91 19.43", "Au 1.46 11.38 20.00", "Au 0.00 13.86 20.39", "Au 0.00 1.82 20.45", "Au 1.46 16.34 20.47", "Au 1.46 4.29 20.72", "Au 0.00 6.76 21.31", "Au 1.46 9.25 21.93", "Au 0.00 11.71 22.53", "Au 1.46 14.17 22.85", "Au 1.46 2.13 22.89", "Au 0.00 16.66 22.90", "Au 0.00 4.62 23.22", "Au 1.46 7.12 23.83", "Au 0.00 9.58 24.46", "Au 1.46 12.04 25.09", "Au 0.00 14.49 25.30", "Au 1.46 16.98 25.32", "Au 0.00 2.50 25.32", "Au 1.46 5.01 25.73", "Au 0.00 7.42 26.37", "Au 1.46 9.93 27.01", "Au 0.00 12.31 27.70", "Au 1.46 14.91 27.70", "Au 1.46 3.03 27.71", "Au 0.00 0.48 27.71", "Au 1.46 5.95 28.50"]}, "notes_on_the_results": {"doubts": ["Few or none of the search's random starts led straight to this form, so a lower one may well exist.", "A lower candidate was set aside, since its grains had distorted to their middles or its relaxation hadn't ended.", "With all its atoms free, the cleaved cell's thin grains or its second boundary changed, and r²SCAN's work of separation was 1.50 J/m². So the half of it around that boundary was held, which can leave the work a few per cent high.", "The grains are distorted even in their middles (an atom's neighbours lie up to 0.26 Å from their places), so the two boundaries interact. ", "Its other forms may differ from it only in their grains' thickness."]}, "run_times": ["search for the boundary's low forms, on the learned potential NEP89 (in LAMMPS) and the learned potential PET-MAD, 4 runs: 858 to 1,108 s each on 16 vCPUs (AMD EPYC, Intel Xeon).", "r²SCAN relaxation of the bulk, in our DFT code (1 atoms): 11 s on 16 vCPUs (AMD EPYC).", "r²SCAN relaxation of one form of the boundary, with single points of it and of the perfect crystal, in our DFT code, 4 runs (80 to 82 atoms): 605 to 789 s each on 16 vCPUs (Intel Xeon).", "r²SCAN relaxation of one form of the boundary, with single points of it and of the perfect crystal, in our DFT code, 2 runs (78 to 80 atoms): 22 to 25 s each on one H100.", "r²SCAN single points of the bicrystal and the perfect crystal, in our DFT code, 3 runs (41 to 80 atoms): 59 to 84 s each on one H100.", "search for the weakest cut, on the learned potential PET-MAD, 2 runs (80 atoms): 65 to 77 s each on 16 vCPUs (Intel Xeon).", "r²SCAN relaxation and single point of the cleaved cell, in our DFT code, 4 runs (40 to 80 atoms): 26 to 51 s each on one H100.", "PBEsol relaxation of the bulk, in our DFT code (1 atoms): 11 s on 16 vCPUs (AMD EPYC).", "PBEsol single points of the bicrystal and the perfect crystal, in our DFT code (80 atoms): 50 s on one H100.", "PBEsol single point of the cleaved cell, in our DFT code (80 atoms): 22 s on one H100.", "RPBE relaxation of the bulk, in our DFT code (1 atoms): 11 s on 16 vCPUs (AMD EPYC).", "RPBE single points of the bicrystal and the perfect crystal, in our DFT code (80 atoms): 54 s on one H100.", "RPBE single point of the cleaved cell, in our DFT code (80 atoms): 22 s on one H100.", "search for the perfect crystal's weakest flat cut, on the learned potential PET-MAD (40 atoms): 35 s on 8 vCPUs (AMD EPYC)."]}